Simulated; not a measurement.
{"series": "on several surfaces: AlHMe₂ monomer dissociates at its bond to H", "what_changes": "the surface", "about": "These values are gathered from the members' own records, and the series may have further members that aren't given here. A pair of members is compared in the methods that have both. The methods disagree on it if two put it in opposite orders, each by more than any stated margin, and it's otherwise too close to tell if one is within that margin. Signs are counted likewise. A percentage is null where the mean size is within the margin. Agreement between methods doesn't show that they're right.", "quantities": [{"quantity": "the barrier from the lowest earlier minimum on the surface to the saddle, in eV"}, {"quantity": "the largest rise on the whole way from the reactants to the products, any desorption included, in eV"}, {"quantity": "the saddle's energy from the gas, in eV", "methods_and_checks": [{"for": ["bare Al(111)", "bare Cu(111)", "bare Ir(111)", "bare Mo(110)", "bare Pt(111)", "bare Rh(111)", "bare Ru(0001)", "bare Ta(110)", "bare W(110)"], "about": "Plane-wave PAW DFT on slabs in the DFT code, with no zero-point terms. A learned potential proposed the structures, r²SCAN+rVV10 converged them, and any other method is a single point on those. This sort of step missed our check against measurements. Against 10 barriers from the gas to the dissociation of H₂, CH₄ and NH₃ on elemental metals, derived from experiments, r²SCAN+rVV10 was off by 0.34 eV on average (55% of their mean size), and too low in 9. Of 24 differences over 0.3 eV between those cases, r²SCAN+rVV10 had the right sign in 24, and was off by 0.26 eV (35%) on average. Most of the references are for a rigid face, where ours relaxes. That of H₂ on Ru is on the way in from the gas, where ours is a later saddle. No precursor was checked. RPBE has no dispersion term, so can put a state that dispersion binds, as it does a large adsorbed molecule, far too high. The methods' agreement is therefore also counted without it."}, {"for": ["bare Co(0001)"], "about": "Plane-wave PAW DFT on slabs in the DFT code, with no zero-point terms. A learned potential proposed the structures, r²SCAN+rVV10 converged them, and any other method is a single point on those. This sort of step missed our check against measurements. Against 10 barriers from the gas to the dissociation of H₂, CH₄ and NH₃ on elemental metals, derived from experiments, r²SCAN+rVV10 was off by 0.34 eV on average (55% of their mean size), and too low in 9. Of 24 differences over 0.3 eV between those cases, r²SCAN+rVV10 had the right sign in 24, and was off by 0.26 eV (35%) on average. Most of the references are for a rigid face, where ours relaxes. That of H₂ on Ru is on the way in from the gas, where ours is a later saddle. No precursor was checked. The methods' agreement is therefore also counted without them."}], "members": [{"member": "bare Al(111)", "r²SCAN+rVV10": -0.52, "rev-vdW-DF2": -0.46, "RPBE": 0.14}, {"member": "bare Co(0001)", "note": "A path with no barrier was found."}, {"member": "bare Cu(111)", "note": "A path with no barrier was found."}, {"member": "bare Ir(111)", "note": "Its own record lists a doubt. Its path starts with one bond already parted, for which no saddle was located. Its saddle is very loose, or another motion's.", "r²SCAN+rVV10": -3.7, "rev-vdW-DF2": -3.21, "RPBE": -2.2}, {"member": "bare Mo(110)", "note": "Its own record lists a doubt.", "r²SCAN+rVV10": -2.8, "rev-vdW-DF2": -2.48, "RPBE": -1.65}, {"member": "bare Pt(111)", "note": "A path with no barrier was found."}, {"member": "bare Rh(111)", "note": "Its own record lists a doubt. Its path starts with one bond already parted, for which no saddle was located.", "r²SCAN+rVV10": -3.4, "rev-vdW-DF2": -2.98, "RPBE": -1.93}, {"member": "bare Ru(0001)", "note": "No path was found."}, {"member": "bare Ta(110)", "note": "A path with no barrier was found."}, {"member": "bare W(110)", "note": "Its own record lists a doubt.", "r²SCAN+rVV10": -2.99, "rev-vdW-DF2": -2.58, "RPBE": -1.74}], "agreement": {"margin": 0.03, "all methods but RPBE": {"on_each_member's_sign": {"agree": 5, "disagree": 0}, "on_each_pair's_order": {"agree": 10, "disagree": 0}}, "all methods": {"on_each_member's_sign": {"agree": 4, "disagree": 1}, "on_each_pair's_order": {"agree": 10, "disagree": 0}}, "rev-vdW-DF2 against r²SCAN+rVV10": {"on_each_member's_sign": {"agree": 5, "disagree": 0}, "on_each_pair's_order": {"agree": 10, "disagree": 0}, "mean_difference": 0.34, "mean_absolute_difference_as_percent_of_the_mean_size": 12.7, "mean_absolute_difference_in_changes_between_members_as_percent_of_their_mean_size": 13.8}, "RPBE against r²SCAN+rVV10": {"on_each_member's_sign": {"agree": 4, "disagree": 1}, "on_each_pair's_order": {"agree": 10, "disagree": 0}, "mean_difference": 1.21, "mean_absolute_difference_as_percent_of_the_mean_size": 45.0, "mean_absolute_difference_in_changes_between_members_as_percent_of_their_mean_size": 28.7}}}, {"quantity": "the adsorption energy, in eV", "methods_and_checks": ["Plane-wave PAW DFT on slabs in the DFT code, with no zero-point terms. A learned potential proposed the structures, r²SCAN+rVV10 converged them, and any other method is a single point on those. This sort of step missed our check against measurements. Against 10 barriers from the gas to the dissociation of H₂, CH₄ and NH₃ on elemental metals, derived from experiments, r²SCAN+rVV10 was off by 0.34 eV on average (55% of their mean size), and too low in 9. Of 24 differences over 0.3 eV between those cases, r²SCAN+rVV10 had the right sign in 24, and was off by 0.26 eV (35%) on average. Most of the references are for a rigid face, where ours relaxes. That of H₂ on Ru is on the way in from the gas, where ours is a later saddle. No precursor was checked. RPBE has no dispersion term, so can put a state that dispersion binds, as it does a large adsorbed molecule, far too high. The methods' agreement is therefore also counted without it."], "members": [{"member": "bare Al(111)", "r²SCAN+rVV10": -1.23, "rev-vdW-DF2": -1.11, "RPBE": -0.5}, {"member": "bare Cu(111)", "r²SCAN+rVV10": -1.75, "rev-vdW-DF2": -1.38, "RPBE": -0.57}, {"member": "bare Mo(110)", "note": "Its own record lists a doubt.", "r²SCAN+rVV10": -2.87, "rev-vdW-DF2": -2.56, "RPBE": -1.72}, {"member": "bare W(110)", "note": "Its own record lists a doubt.", "r²SCAN+rVV10": -3.1, "rev-vdW-DF2": -2.7, "RPBE": -1.86}], "agreement": {"margin": 0.03, "all methods but RPBE": {"on_each_member's_sign": {"agree": 4, "disagree": 0}, "on_each_pair's_order": {"agree": 6, "disagree": 0}}, "all methods": {"on_each_member's_sign": {"agree": 4, "disagree": 0}, "on_each_pair's_order": {"agree": 6, "disagree": 0}}, "rev-vdW-DF2 against r²SCAN+rVV10": {"on_each_member's_sign": {"agree": 4, "disagree": 0}, "on_each_pair's_order": {"agree": 6, "disagree": 0}, "mean_difference": 0.3, "mean_absolute_difference_as_percent_of_the_mean_size": 13.4, "mean_absolute_difference_in_changes_between_members_as_percent_of_their_mean_size": 13.4}, "RPBE against r²SCAN+rVV10": {"on_each_member's_sign": {"agree": 4, "disagree": 0}, "on_each_pair's_order": {"agree": 6, "disagree": 0}, "mean_difference": 1.08, "mean_absolute_difference_as_percent_of_the_mean_size": 48.0, "mean_absolute_difference_in_changes_between_members_as_percent_of_their_mean_size": 23.2}}}, {"quantity": "the reaction energy, in eV", "methods_and_checks": [{"for": ["bare Al(111)", "bare Cu(111)", "bare Ir(111)", "bare Mo(110)", "bare Pt(111)", "bare Rh(111)", "bare Ru(0001)", "bare Ta(110)", "bare W(110)"], "about": "Plane-wave PAW DFT on slabs in the DFT code, with no zero-point terms. A learned potential proposed the structures, r²SCAN+rVV10 converged them, and any other method is a single point on those. This sort of step missed our check against measurements. Against 10 barriers from the gas to the dissociation of H₂, CH₄ and NH₃ on elemental metals, derived from experiments, r²SCAN+rVV10 was off by 0.34 eV on average (55% of their mean size), and too low in 9. Of 24 differences over 0.3 eV between those cases, r²SCAN+rVV10 had the right sign in 24, and was off by 0.26 eV (35%) on average. Most of the references are for a rigid face, where ours relaxes. That of H₂ on Ru is on the way in from the gas, where ours is a later saddle. No precursor was checked. RPBE has no dispersion term, so can put a state that dispersion binds, as it does a large adsorbed molecule, far too high. The methods' agreement is therefore also counted without it."}, {"for": ["bare Co(0001)"], "about": "Plane-wave PAW DFT on slabs in the DFT code, with no zero-point terms. A learned potential proposed the structures, r²SCAN+rVV10 converged them, and any other method is a single point on those. This sort of step missed our check against measurements. Against 10 barriers from the gas to the dissociation of H₂, CH₄ and NH₃ on elemental metals, derived from experiments, r²SCAN+rVV10 was off by 0.34 eV on average (55% of their mean size), and too low in 9. Of 24 differences over 0.3 eV between those cases, r²SCAN+rVV10 had the right sign in 24, and was off by 0.26 eV (35%) on average. Most of the references are for a rigid face, where ours relaxes. That of H₂ on Ru is on the way in from the gas, where ours is a later saddle. No precursor was checked. The methods' agreement is therefore also counted without them."}], "members": [{"member": "bare Al(111)", "r²SCAN+rVV10": -0.58, "rev-vdW-DF2": -0.51, "RPBE": 0.09}, {"member": "bare Co(0001)", "r²SCAN+rVV10": -2.51, "rev-vdW-DF2": -2.22, "RPBE": -1.32}, {"member": "bare Cu(111)", "r²SCAN+rVV10": -1.87, "rev-vdW-DF2": -1.49, "RPBE": -0.7}, {"member": "bare Ir(111)", "note": "Its own record lists a doubt.", "r²SCAN+rVV10": -3.62, "rev-vdW-DF2": -3.1, "RPBE": -2.07}, {"member": "bare Mo(110)", "note": "Its own record lists a doubt.", "r²SCAN+rVV10": -2.92, "rev-vdW-DF2": -2.6, "RPBE": -1.75}, {"member": "bare Pt(111)", "note": "Other bonds changed too, so its value isn't this step's."}, {"member": "bare Rh(111)", "note": "Its own record lists a doubt.", "r²SCAN+rVV10": -3.49, "rev-vdW-DF2": -3.09, "RPBE": -2.03}, {"member": "bare Ru(0001)", "note": "Its own record lists a doubt.", "r²SCAN+rVV10": -3.22, "rev-vdW-DF2": -2.84, "RPBE": -1.81}, {"member": "bare Ta(110)", "r²SCAN+rVV10": -3.38, "rev-vdW-DF2": -2.85, "RPBE": -2.2}, {"member": "bare W(110)", "note": "Its own record lists a doubt.", "r²SCAN+rVV10": -3.26, "rev-vdW-DF2": -2.8, "RPBE": -1.98}], "agreement": {"margin": 0.03, "rev-vdW-DF2 against r²SCAN+rVV10": {"on_each_member's_sign": {"agree": 9, "disagree": 0}, "on_each_pair's_order": {"agree": 33, "disagree": 1, "too_close_to_tell": 2}, "mean_difference": 0.372, "mean_absolute_difference_as_percent_of_the_mean_size": 13.5, "mean_absolute_difference_in_changes_between_members_as_percent_of_their_mean_size": 14.8}, "RPBE against r²SCAN+rVV10": {"on_each_member's_sign": {"agree": 8, "disagree": 1}, "on_each_pair's_order": {"agree": 34, "disagree": 2}, "mean_difference": 1.23, "mean_absolute_difference_as_percent_of_the_mean_size": 44.6, "mean_absolute_difference_in_changes_between_members_as_percent_of_their_mean_size": 26.0}}}]}